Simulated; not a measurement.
{"formula": "KCoF3", "space_group": "Pm-3m", "property": "relaxed structure and ground state", "method": {"name": "optB86b-vdW", "program": "VASP 6.6.1", "in_general": "The crystal is relaxed with density functional theory in VASP, a plane-wave PAW code, using optB86b-vdW, a nonlocal van der Waals functional, with spin. DFT starts from a learned potential's guess (PET-MAD or PET-OMat) where that lies near the starting structure, and from the starting structure too where the guess goes far. A few collinear magnetic orders are tried wherever a moment survives, and the relaxation keeps the starting symmetry unless such an order lowers it. All this is at 0 K, for perfectly ordered crystals, without zero-point energy, spin–orbit coupling or a Hubbard U. VASP gives the energies, forces and stresses, and our own optimiser moves the atoms and the cell, with the stress corrected for the finite cutoff.", "caveats": ["This functional's exchange is a GGA's, which makes a magnetic insulator's gap far too narrow, or closes it. In our test rev-vdW-DF2 gave NiCl₂ 1.0 eV, where HSE06 gave 4.2."]}, "notes": ["This functional's exchange is a GGA's, which makes a magnetic insulator's gap far too narrow, or closes it. In our test rev-vdW-DF2 gave NiCl₂ 1.0 eV, where HSE06 gave 4.2."], "structure": {"cell": {"a": 4.06}, "sites": [["K", "1a", 0, 0, 0], ["Co", "1b", 0.5, 0.5, 0.5], ["F", "3c", 0, 0.5, 0.5]], "relaxed_in": "optB86b-vdW", "starting_structure": "a measured one from the Crystallography Open Database", "before_relaxation": {"space_group": "Pm-3m", "cell": {"a": 4.071}, "sites": [["K", "1a", 0, 0, 0], ["Co", "1b", 0.5, 0.5, 0.5], ["F", "3c", 0, 0.5, 0.5]]}}, "values": {"volume_Å3_per_atom": 13.39, "density_g_per_cm3": 3.85, "formation_energy_eV_per_atom": -2.323, "band_gap_eV": 0.54, "least_direct_gap_eV": 0.56, "magnetic_order": "antiferromagnetic", "net_spin_moment_μB_per_formula_unit": 0.0, "largest_atomic_spin_moment_μB": 2.47}, "measured": ["Measured at an unlisted temperature: a = 4.071 Å (Knox, Acta Crystallographica 14, 583, 1961; COD 2310428). The relaxed volume is 0.8% smaller."], "notes_on_the_results": {"notes": ["Relaxed KCoF₃: space group Pm-3m, 5 atoms in the primitive cell, 13.39 Å³ per atom, 3.85 g/cm³", "Neighbours: K has 12 F at 2.87 Å [KF₁₂ cuboctahedron]. Co has 6 F at 2.03 Å [CoF₆ octahedron]. F has 2 Co at 2.03 Å (180° apart) and 4 K at 2.87 Å. The shortest K–Co distance is 3.52 Å.", "Formation energy: −2.323 eV per atom, from bcc K (space group Im-3m), ferromagnetic hcp Co (space group P6_3/mmc) and F₂ molecules.", "Magnetism: antiferromagnetic, with no net moment. Spins are opposed in all of the Co–Co pairs at 4.06 Å and in none at 5.74 Å. The spins form alternating (111) layers, 2.3 Å apart. The pairs that F bridges at over 140° are Co–F–Co at 4.06 Å (180°), all opposed. The moments within atomic spheres, whose radii are about 0.4 of each atom's shortest bond and so grow with it, are Co ±2.47 μB.", "This is the lowest state found from 19 collinear starts. On one structure close to the final one, rougher runs with fewer k-points give the states these energies in meV per Co, by the share of Co–Co pairs that are opposed: this order (all at 4.06 Å), −140; 1/3 at 4.06 Å, −31; 2/3 at 4.06 Å, −31; parallel, 0. With each relaxed and with the full k-points, this state lies 139 meV per Co below parallel spins. In the list, the states at −31 and 0 are metals.", "The starting symmetry leaves electrons in a partly filled degenerate level, so strains that split it were tried too, and led to this state. Parallel spins weren't found with it split alike, so the difference between the two isn't a coupling of spins alone, and isn't counted as one.", "Band gap (optB86b-vdW): 0.54 eV, indirect. The least direct gap is 0.56 eV. That is in the zone of the magnetic cell, which is twice as large as the crystal's primitive cell and folds its bands."]}, "run_times": {"this_calculation": ["VASP, optB86b-vdW single point, 23 runs: from 16 s (5 atoms, 5×5×5 k-mesh, spin-polarised, light settings) to 2.2 min (10 atoms, 48 k-points, spin-polarised, light settings) on 16 vCPUs, summing to 21 min.", "VASP, optB86b-vdW single point (20 atoms, 64 k-points, spin-polarised, light settings): 4.7 min on 32 vCPUs (AMD EPYC).", "The learned potential PET-OMat, finite-difference Hessian to precondition DFT's relaxation, 5 runs: from 9 s (5 atoms) to 11 s (10 atoms) on 4 vCPUs (Intel Xeon), summing to 50 s.", "VASP, optB86b-vdW relaxation, 5 runs (spin-polarised): from 92 s (5 atoms, 250 k-points, 3 steps) to 17 min (10 atoms, 144 k-points, 5 steps) on 16 vCPUs, summing to 49 min.", "VASP, optB86b-vdW single point with band energies (10 atoms, 196 k-points, bands at 124 k-points, spin-polarised): 5.3 min on 16 vCPUs (Intel Xeon).", "Together these used 23 vCPU-hours."]}}